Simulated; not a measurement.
{"formula": "GaP", "space_group": "F-43m", "property": "a dopant's or impurity's charge states, levels and formation energy", "of": {"defect": "Mg on Ga's site"}, "series": ["Guests on Ga's site in GaP (F-43m)", "Mg on Ga's site in different crystals"], "results": {"r²SCAN": {"method": {"name": "r²SCAN supercell at one k-point, searched from several starting structures in PBEsol, corrected for its size, and set against HSE06's band edges, with the energies of the states that are stable or nearly so from a larger supercell of 128 atoms", "program": "VASP 6.6.1 for the supercells and the alignment of the band edges, and our DFT code for the host's permittivities, gap in HSE06 and competing phases, with our own scripts for the search, the relaxations and the size correction", "known_error": "As it's run here, 23 levels of single acceptors were 0.20 eV from measured ones on average, or 48% of their mean depth, and mostly too deep. It gave no value for 1 more, which may be the harder ones. The tests of the method as it's run here weren't blind: the calculation, and our rules for which values count, were refined after results on those cases had been seen, though nothing was fitted to them. With earlier builds and no larger supercell, a blind test missed our pass mark on 15 acceptors, whose depths were 0.20 eV from measured ones on average (75% of the mean depth), and mostly too large. Formation energies were checked only for 8 interstitial 3d metals in Si, and were 0.43 eV (16%) from measured ones on average, and mostly too low.", "formation_energies": "They are VASP's, all raised by 0.01 eV, which is our DFT code's difference from it on single points at a charge of −1, each with its own elements. That is because VASP's PAW files here are lighter."}, "values": {"host_band_gap_in_HSE06_eV": 2.26, "stable_charges": [0, -1], "transition_levels": [{"charges": "0/-1", "rests_on": "a hydrogen-like model with r²SCAN's band mass", "above_valence_band_eV": 0.06, "below_conduction_band_eV": 2.2, "kind": "shallow acceptor"}], "formation_energy_with_fermi_level_at_valence_band_top_eV": {"0": 1.52, "-1": 1.58}, "formation_energy_with_fermi_level_in_mid_gap_eV": 0.45, "growth_for_these_energies": {"favours_the_defect": "most", "chemical_potentials_from_elements_at_0_K_eV": {"Mg": -1.25, "Ga": -0.86}, "in_equilibrium_with": ["solid MgP₄ from the Materials Project", "solid Mg₃P₂ from the Materials Project"]}}, "bader_charges": {"method": "Bader's partition of r²SCAN's density in our DFT code, on VASP's structures and spins, in units of e. They are usually much smaller than formal charges.", "by_the_cell's_charge": {"−1": {"guest": 1.61, "atom_that_it_replaces": 0.92, "nearest_neighbours": [{"element": "P", "count": 4, "mean_charge": -1.18, "in_the_perfect_crystal": -0.92}]}}}, "second_code": {"method": "Our DFT code repeated the stable states in r²SCAN as single points on VASP's structures and spins, with its own PAW files and its own energies of the elements. It then searched each for a lower electronic state, with the spin free and the atoms held. The structures, the band edges, any change in a larger supercell and any hydrogen-like estimate are taken from the first calculation, so those aren't checked.", "formation_energy_from_the_elements_in_mid_gap": {"VASP_eV": 0.05, "dft_eV": 0.07}, "search_by_charge": {"−1": "It found no state more than 0.05 eV lower."}}}, "HSE06": {"method": {"name": "HSE06 supercell at one k-point, with the atoms relaxed from where r²SCAN left them after a search in PBEsol, and corrected for its size, with r²SCAN's changes of energy in a larger supercell of 128 atoms", "program": "Our DFT code, after the semilocal runs in VASP 6.6.1, with our own scripts for the search, the relaxations and the size correction", "known_error": "As it's run here, 22 levels of single acceptors were 0.12 eV from measured ones on average, or 29% of their mean depth. It gave no value for 2 more, which may be the harder ones. The tests of the method as it's run here weren't blind: the calculation, and our rules for which values count, were refined after results on those cases had been seen, though nothing was fitted to them."}, "values": {"host_band_gap_eV": 2.26, "stable_charges": [0, -1], "transition_levels": [{"charges": "0/-1", "rests_on": "a hydrogen-like model with r²SCAN's band mass", "above_valence_band_eV": 0.06, "below_conduction_band_eV": 2.2, "kind": "shallow acceptor"}]}}, "DD-RSH-CAM": {"method": {"name": "DD-RSH-CAM supercell at one k-point, with the atoms relaxed from where r²SCAN left them after a search in PBEsol, and corrected for its size, with r²SCAN's changes of energy in a larger supercell of 128 atoms", "program": "Our DFT code, after the semilocal runs in VASP 6.6.1, with our own scripts for the search, the relaxations and the size correction", "known_error": "As it's run here, 20 levels of single acceptors were 0.53 eV from measured ones on average, or 122% of their mean depth, and mostly too deep. We count that as a miss. It gave no value for 4 more, which may be the harder ones. The tests of the method as it's run here weren't blind: the calculation, and our rules for which values count, were refined after results on those cases had been seen, though nothing was fitted to them."}, "values": {"host_band_gap_eV": 2.31, "stable_charges": [0, -1], "transition_levels": [{"charges": "0/-1", "rests_on": "a hydrogen-like model with r²SCAN's band mass", "above_valence_band_eV": 0.06, "below_conduction_band_eV": 2.25, "kind": "shallow acceptor"}]}}}, "agreement": "The functionals r²SCAN, HSE06 and DD-RSH-CAM agree that this defect can turn negative (an acceptor level), and that it is stable at a charge of 0 and −1. A level counts here however deep it is, and needn't dope the crystal. The one level that can be compared is (0/−1): r²SCAN, HSE06 and DD-RSH-CAM make it shallow by the same hydrogen-like model, and differ by under 1% of the gap. These results aren't independent: the hybrids start from r²SCAN's structures and spins, or from each other's, and try no other charge, and r²SCAN takes HSE06's band edges.", "formation_energy_from_the_elements_in_mid_gap": {"about": "The guest comes from its element at 0 K, and any atom that it replaces returns to its own, so no compound limits their chemical potentials. The Fermi level is in the middle of HSE06's gap, and each method has its own lowest charge there. The elements have r²SCAN's structures and magnetic orders in each method, but for weak moments and moves worth under 0.05 eV, and any change that r²SCAN found in a larger supercell is added in each. Unless it's noted otherwise, the r²SCAN and rev-vdW-DF2 values are VASP's, shifted by our DFT code's difference from it on single points in r²SCAN. The HSE06 value comes from the same code and supercells as its levels, with no dispersion forces. The rev-vdW-DF2 value comes from single points in VASP on r²SCAN's structures and spins, at each charge within 0.5 eV of the lowest in r²SCAN. HSE06's and rev-vdW-DF2's formation energies haven't been checked against measurements.", "r²SCAN": {"program": "VASP, shifted towards our DFT code", "charge": -1, "energy_eV": 0.07}, "HSE06": {"program": "our DFT code", "charge": -1, "energy_eV": 0.2, "by_charge_with_fermi_level_at_valence_band_top_eV": {"−1": 1.33}}, "rev-vdW-DF2": {"program": "VASP, shifted towards our DFT code", "charge": -1, "energy_eV": 0.0}, "agreement": {"on_the_sign": "too near zero to tell", "spread_eV": 0.2}}, "explaining_quantities": {"about": "These are for the first supercell, and the charges that came out stable, except those whose energy is only an estimate. Each functional relaxes from the last one's structure, and stops once it's predicted to gain under 8 meV more (16 in r²SCAN, after its first step), so distances may be a few hundredths of an Å off its own minimum, or still the last one's. One k-point can split bonds that should be equal, by as much as 6% for a soft centre in a narrow gap, and so a splitting of that size doesn't show a real distortion. A guest's move off its site may be false too. Orbitals are Kohn–Sham ones at the supercell's one k-point, which misses the band edges, and count from that functional's own valence-band top with no correction for the cell's charge, so they aren't transition levels. The nearest atoms needn't all be bonded.", "host_band_edges_on_r²SCAN's_structure_with_the_mean_potentials_aligned": {"r²SCAN": {"valence_band_top_eV": 0.0, "conduction_band_bottom_eV": 1.85}, "HSE06": {"valence_band_top_eV": -0.25, "conduction_band_bottom_eV": 2.01}}, "host_static_permittivity_in_r²SCAN_principal_values": [11.4, 11.4, 11.4], "r²SCAN": {"moments_and_shares": "within VASP's atomic spheres", "nearest_atoms_of_the_replaced_atom_Å": {"P": [2.36, 2.36, 2.36, 2.36]}, "by_charge": {"-1": {"no_atom_moved_in_this_functional": true, "nearest_atoms_Å": {"P": [2.43, 2.43, 2.43, 2.43]}, "guest_off_its_site_Å": 0.03, "largest_move_of_a_host_atom_Å": 0.08, "the_cell's_moment_μB": 0, "highest_filled_orbital": {"eV": 0.0, "percent_on_the_guest": 1}, "lowest_empty_orbital": {"eV": 2.29, "percent_on_the_guest": 0}}}}, "HSE06": {"moments_and_shares": "Hirshfeld's and Voronoi's, in our DFT code", "nearest_atoms_of_the_replaced_atom_Å": {"P": [2.36, 2.36, 2.36, 2.36]}, "by_charge": {"-1": {"no_atom_moved_in_this_functional": true, "nearest_atoms_Å": {"P": [2.43, 2.43, 2.43, 2.43]}, "guest_off_its_site_Å": 0.03, "largest_move_of_a_host_atom_Å": 0.08, "the_cell's_moment_μB": 0, "highest_filled_orbital": {"eV": -0.07, "percent_on_the_guest": 2}, "lowest_empty_orbital": {"eV": 2.72, "percent_on_the_guest": 1}}}}, "DD-RSH-CAM": {"moments_and_shares": "Hirshfeld's and Voronoi's, in our DFT code", "nearest_atoms_of_the_replaced_atom_Å": {"P": [2.36, 2.36, 2.36, 2.36]}, "by_charge": {"-1": {"no_atom_moved_in_this_functional": true, "nearest_atoms_Å": {"P": [2.43, 2.43, 2.43, 2.43]}, "guest_off_its_site_Å": 0.03, "largest_move_of_a_host_atom_Å": 0.08, "the_cell's_moment_μB": 0, "highest_filled_orbital": {"eV": -0.06, "percent_on_the_guest": 2}, "lowest_empty_orbital": {"eV": 2.78, "percent_on_the_guest": 1}}}}}, "structure": {"host": {"relaxed_in": "r²SCAN", "relaxed_by": "our DFT code", "cell": {"a": 5.452}, "sites": [["Ga", "4a", 0, 0, 0], ["P", "4c", 0.25, 0.25, 0.25]], "starting_structure": "a measured one from the Crystallography Open Database"}, "defect_in_r²SCAN": {"supercell_vectors_Å": [[-8.178, 0.0, 8.178], [0.0, 8.178, 8.178], [-8.178, 8.178, 0.0]], "the_16_nearest_atoms_from_the_guest_by_charge_Å": {"-1": [["P", 1.41, -1.38, -1.42], ["P", -1.42, -1.38, 1.41], ["P", 1.39, 1.43, 1.39], ["P", -1.39, 1.42, -1.39], ["Ga", -0.03, -2.7, 2.72], ["Ga", 2.72, -2.7, -0.03], ["Ga", 2.72, 0.06, 2.71], ["Ga", 0.02, -2.7, -2.74], ["Ga", -2.73, -2.7, 0.02], ["Ga", -2.72, 0.06, -2.72], ["Ga", -2.74, 0.01, 2.73], ["Ga", 2.73, 0.01, -2.74], ["Ga", 0.02, 2.75, 2.72], ["Ga", 2.72, 2.75, 0.01], ["Ga", -0.03, 2.75, -2.73], ["Ga", -2.73, 2.75, -0.03]]}}}, "notes": {"on all the methods": ["Charges from +1 to −1 were calculated, in a supercell of 54 atoms whose images lie 11.6 Å apart. There, at one mean-value k-point, away from Γ, VASP relaxed 14 defect structures with PBEsol, and then, with r²SCAN, the best at each charge that the defect held. A relaxation stops, often at its first step in the second functional, once it is predicted to gain under 4 meV more in the first or 8 meV in the second (16 after its first step), and that gain is counted. One that runs out of steps may have up to 50 meV left. The size correction (after Kumagai and Oba) uses a static permittivity of 11.4. Of the structures in PBEsol, 4 began from random distortions, at a charge of −1. Where PBEsol left other forms near the best there, the lowest few were relaxed in r²SCAN too. That stage found no clearly lower state that is counted.", "At a charge of −1, it has 4 P at 2.43 Å, where Ga had 4 P at 2.36 Å.", "Only the nearest neighbours are listed, so longer bonds may be left out.", "Every value leaves out spin–orbit coupling, which in r²SCAN narrows the host's gap by 0.03 eV (1%).", "The host was relaxed with its symmetry kept. On a coarser k-mesh that both codes took, VASP's gap with the supercell's PAW files differs from our DFT code's in HSE06 by +0.000 eV (+0.0%), and in DD-RSH-CAM by +0.011 eV (+0.5%).", "DD-RSH-CAM's share of exact exchange comes from the electronic permittivity in r²SCAN, and wasn't made self-consistent. Fitted to the screening in the random-phase approximation on r²SCAN's bands, its inverse range is 1.25 Å⁻¹.", "The search can still miss a lower structure. In 91 settled defects of a random sample, twelve further random starting structures at each charge that they held lowered the least energy at some Fermi level by over 0.1 eV in 11, in r²SCAN's first supercell. The median of those falls was 0.4 eV (17% of the gap), and the largest 1.9 eV. Counting unstable charges too, 27 of 424 states fell by over 0.1 eV. This record's values include no such further random structures.", "To scale any error here, 0.1 eV is 4.4% of this crystal's gap in HSE06. The tests and other runs of ours that the methods' notes cite mostly used earlier builds of the programs."], "on r²SCAN": ["Aligned by the mean electrostatic potential, HSE06's valence-band top lies 0.25 eV below r²SCAN's, and its conduction-band bottom 0.16 eV above r²SCAN's, whose gap is 1.85 eV with the supercell's settings. Unless it is said below, a deep level stays put while those edges move, so its depth changes by that edge's shift.", "With r²SCAN, VASP also relaxed the states that are stable or nearly so in a larger supercell, of 128 atoms whose images lie 15.4 Å apart, and corrected them likewise. That changed their energies by −0.04 eV at −1. The results include those changes, while the structures are the first cell's. Any other charge takes the change of the nearest one that was repeated. Counting from the valence-band top, the first cell alone gave (0/−1) shallow, about 0.059 eV from the valence-band top by a hydrogen-like model.", "The level (0/−1) is shallow: no deeper state of its hole was found by a search that began in PBEsol, and a hydrogen-like model with a calculated band mass of 0.57 free-electron masses binds it by roughly 0.059 eV.", "With the Fermi level at the valence-band top, the formation energy is 2.59 eV at a charge of +1. By these runs that charge is never stable, and in a larger cell the defect may not keep it.", "With the Fermi level less than 0.68 eV below the conduction-band bottom its energy is below zero, so it would form until it had pushed the Fermi level back.", "The chemical potentials rest on energies at 0 K in r²SCAN, by our DFT code, of the elements, the host and any competing phases, each relaxed within its symmetry and searched for lower magnetic states in small cells. Those phases were picked from lists of known and predicted crystals by earlier calculations and learned potentials' estimates, so one may have been missed. Unmeasured cells that seem to be only the host with a little of the guest weren't counted."], "on HSE06": ["Our DFT code then relaxed the perfect cell and three of the defect's structures in HSE06, on the same lattice. The perfect cell's atoms hardly moved. The valence-band top is the perfect cell's highest level, moved by HSE06's step from its k-point to the true top, and the gap of 2.3 eV is HSE06's by our DFT code.", "At each structure's end our DFT code searched for a lower electronic state, with the net spin free. The atoms were held in that search, so it can miss a state that is lower only once they have moved. For the states that count it found none more than 0.03 eV lower.", "With r²SCAN, VASP also relaxed the states that are stable or nearly so in a larger supercell, of 128 atoms whose images lie 15.4 Å apart, and corrected them likewise. That changed their energies by −0.04 eV at −1. HSE06 wasn't run in that cell, and its energies at those charges are given the same changes. Any other charge takes the change of the nearest one that was repeated.", "As the Fermi level rises through the gap, the defect's charge goes from 0 to −1. (0/−1) is shallow: no deeper state of its hole was found, and a hydrogen-like model with a calculated band mass of 0.57 free-electron masses binds it by roughly 0.059 eV. No positive state was found to be stable in the gap (though the crossing (+1/−1) lies only 0.48 eV inside the valence band).", "Counting from the valence-band top, the study from r²SCAN's energies, in the same gap, has (0/−1) shallow, about 0.059 eV from the valence-band top by a hydrogen-like model.", "In HSE06 some of the charge is in a band at a charge of 0, so that state is left out.", "The defect's own relaxation in HSE06 gained 0.02 eV at +1 and 0.00 eV at −1.", "These further numbers aren't settled. A state at a charge of 0 isn't counted, since some of the charge is in a band. If it is counted, then by HSE06's own states, at +1, 0 and −1, (0/−1) lies 0.19 eV above the valence-band top. The energy of so spread a hole depends on the cell. At its one k-point, the perfect crystal's highest filled level lies 0.18 eV below the valence-band top, and the hole gains up to 0.12 eV by exchange with itself.", "A shallow level's depth isn't the hybrid's own, since the model takes the mass and permittivity that the study in r²SCAN used."], "on DD-RSH-CAM": ["Our DFT code then relaxed the perfect cell and three of the defect's structures in DD-RSH-CAM, on the same lattice. The perfect cell's atoms hardly moved. The valence-band top is the perfect cell's highest level, moved by DD-RSH-CAM's step from its k-point to the true top, and the gap of 2.3 eV is DD-RSH-CAM's by our DFT code. DD-RSH-CAM's share of exact exchange falls from 100% at short range to 11% at long range, which is the inverse of the crystal's electronic permittivity, and is half way between at 0.4 Å.", "At each structure's end our DFT code searched for a lower electronic state, with the net spin free. The atoms were held in that search, so it can miss a state that is lower only once they have moved. For the states that count it found none more than 0.03 eV lower.", "With r²SCAN, VASP also relaxed the states that are stable or nearly so in a larger supercell, of 128 atoms whose images lie 15.4 Å apart, and corrected them likewise. That changed their energies by −0.04 eV at −1. DD-RSH-CAM wasn't run in that cell, and its energies at those charges are given the same changes. Any other charge takes the change of the nearest one that was repeated.", "As the Fermi level rises through the gap, the defect's charge goes from 0 to −1. (0/−1) is shallow: no deeper state of its hole was found, and a hydrogen-like model with a calculated band mass of 0.57 free-electron masses binds it by roughly 0.059 eV. No positive state was found to be stable in the gap (though the crossing (+1/−1) lies only 0.38 eV inside the valence band).", "Counting from the valence-band top, the study from r²SCAN's energies, in HSE06's gap of 2.3 eV, has (0/−1) shallow, about 0.059 eV from the valence-band top by a hydrogen-like model.", "In DD-RSH-CAM some of the charge is in a band at a charge of 0, so that state is left out.", "The defect's own relaxation in DD-RSH-CAM gained 0.03 eV at +1 and 0.00 eV at −1.", "These further numbers aren't settled. A state at a charge of 0 isn't counted, since some of the charge is in a band. If it is counted, then by DD-RSH-CAM's own states, at +1, 0 and −1, (0/−1) lies 0.28 eV above the valence-band top. The energy of so spread a hole depends on the cell. At its one k-point, the perfect crystal's highest filled level lies 0.17 eV below the valence-band top, and the hole gains up to 0.19 eV by exchange with itself.", "A shallow level's depth isn't the hybrid's own, since the model takes the mass and permittivity that the study in r²SCAN used."]}, "run_times": ["HSE06 single point, with a search for lower states, in our DFT code (54 atoms): 87 s on 8 vCPUs (AMD EPYC).", "HSE06 relaxation, with a search for lower states, in our DFT code, 4 runs (54 atoms): 44 to 555 s each on 8 vCPUs (AMD EPYC, Intel Xeon).", "HSE06 band edges of the host in our DFT code (2 atoms): 6 s on 16 vCPUs (AMD EPYC).", "DD-RSH-CAM single point, with a search for lower states, in our DFT code (54 atoms): 125 s on 8 vCPUs (AMD EPYC).", "DD-RSH-CAM relaxation, with a search for lower states, in our DFT code, 4 runs (54 atoms): 57 to 624 s each on 8 vCPUs (AMD EPYC, Intel Xeon).", "DD-RSH-CAM band edges of the host in our DFT code (2 atoms): 6 s on 16 vCPUs (AMD EPYC).", "HSE06 single point of a reference in our DFT code, 2 runs (2 to 4 atoms): 17 to 23 s each on 8 vCPUs (AMD EPYC).", "r²SCAN single point, with a search for lower states, in our DFT code, 2 runs (54 atoms): 28 to 29 s each on 8 vCPUs (AMD EPYC).", "r²SCAN single point of a reference in our DFT code, 2 runs (2 to 4 atoms): 6 s each on 8 vCPUs (AMD EPYC, Intel Xeon)."]}